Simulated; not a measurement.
{"formula": "SrPt2Sb2", "space_group": "P4/nmm", "property": "electron–phonon coupling and superconductivity", "method": {"name": "An attempt at harmonic phonons and their coupling to the electrons by linear response in PBEsol, with spin–orbit coupling", "program": "dft", "known_error": "In our tests on 11 heavy superconductors it gave 0.4 to 3.4 times the measured transition temperatures, and typically 0.8 times."}, "notes": ["The second relaxation has no spin–orbit coupling.", "It's in PBEsol since we don't run r²SCAN's linear response with spin–orbit coupling."], "structure": {"origin_choice": 2, "cell": {"a": 4.71, "c": 10.55}, "sites": [["Sr", "2c", 0.25, 0.25, 0.2402], ["Pt", "2a", 0.75, 0.25, 0], ["Pt", "2c", 0.25, 0.25, 0.6239], ["Sb", "2b", 0.75, 0.25, 0.5], ["Sb", "2c", 0.25, 0.25, 0.8743]], "relaxed_in": "r²SCAN", "starting_structure": "a calculated one from the Materials Cloud three-dimensional crystals database, as copied in the data set Massive Atomic Diversity"}, "values": {"electron_phonon_coupling_lambda": null, "superconducting_temperature_K": null}, "ground_state": {"method": "r²SCAN", "program": "dft", "energy_above_hull_meV_per_atom": 2, "magnetic_order": "none"}, "notes_on_the_results": {"notes": ["No value is given. In PBEsol it has an imaginary harmonic phonon, of 5.9i meV at Γ. The crystal may distort, or be held by its atoms' own motion, or the functional may be wrong. Over the two modes of that frequency, Pt has 62% of the atoms' mean square displacement and Sb 37%. That displacement is 100% in the plane of a and b. Of the mean square motion between Pt and its nearest neighbours (Sb), 1% is along the bonds and the rest across them. For the linear response, the crystal was first relaxed again in PBEsol, where its volume is 2.1% smaller."]}, "run_times": {"this_property": ["PBEsol single point, 2 runs (10 atoms): 6 s (75 k-points) and 13 s (384 k-points) on 4 vCPUs (AMD EPYC).", "PBEsol relaxation (10 atoms, 192 k-points, 5 steps): 15 s on 4 vCPUs (AMD EPYC).", "PBEsol+SOC DFPT electron–phonon coupling with its ground state, Boltzmann resistivity and Eliashberg equations, stopped early after an imaginary phonon (10 atoms, 216 k-points, 8-point q-mesh): 11 min on 60 vCPUs (Intel Xeon).", "Together these used 11 vCPU-hours."]}}